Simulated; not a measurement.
{"formula": "CePtCl6", "space_group": "C2/m", "property": "effective masses", "method": {"name": "r²SCAN+rVV10 without spin–orbit coupling or phonons, as the bare bands' conductivity masses, averaged over each edge's carriers at 300 K", "program": "The DFT code and BoltzTraP2 26.3.1"}, "notes": ["A carrier's mass is the harmonic mean over directions.", "The distance to the next band is the least at one k-point, among the states within 0.1 eV of the edge.", "Spin–orbit coupling on its heavy atoms can change the masses markedly.", "Values are capped at 50 mₑ. A heavier mass is only rough, and the interpolation's noise can make it far too light.", "Coordinates of k are in the reciprocal axes of the conventional cell.", "The remaining notes are on the crystal's structure and ground state.", "With spin–orbit coupling a gap in r²SCAN+rVV10 is usually too narrow, so it needn't be nearer the real one than the gap without."], "caution": "Some of these results are doubtful; see the notes after them.", "structure": {"cell": {"a": 6.724, "b": 10.458, "c": 7.293, "beta": 121.85}, "sites": [["Ce", "2a", 0, 0, 0], ["Pt", "2c", 0, 0, 0.5], ["Cl", "4i", 0.4415, 0, 0.2243], ["Cl", "8j", 0.0152, 0.1648, 0.7204]], "relaxed_in": "r²SCAN+rVV10", "starting_structure": "a calculated one from the Alexandria database"}, "values": {"electron_mass_mₑ": "over 50", "electron_masses_by_direction_mₑ": {"along c": 49, "along b": "over 50", "normal to the bc plane": "over 50"}, "electron_density_of_states_mass_mₑ": 48, "effective_density_of_conduction_states_at_300_K_per_cm3": 8.4e+21, "conduction_bottom_at": "zone-boundary point k = (0, 1, 0)", "distance_to_the_next_conduction_band_eV": 0.01, "hole_mass_mₑ": 2.2, "hole_masses_by_direction_mₑ": {"normal to the bc plane": 0.76, "along c": "over 50", "along b": "over 50"}, "hole_density_of_states_mass_mₑ": 13, "effective_density_of_valence_states_at_300_K_per_cm3": 1.2e+21, "valence_top_at": "near k = (0.01, 0.46, 0.48)", "distance_to_the_next_valence_band_eV": 0.08}, "ground_state": {"method": "r²SCAN+rVV10", "program": "dft", "energy_above_hull_meV_per_atom": 122, "magnetic_order": "none"}, "notes_on_the_results": {"notes": ["Electrons, whose edge lies at the zone-boundary point k = (0, 1, 0): 48.7 mₑ along c, 670 along b and 1500 normal to the bc plane, with a harmonic mean of 130. Their density-of-states mass, with all bands and valleys, is 48.2 mₑ. At the edge's own wavevector, the next band lies 0.05 eV higher. Among the states within 0.1 eV of the edge, that vertical distance falls to about 0.01 eV.", "Holes, whose edge lies at a point near k = (0.01, 0.46, 0.48): 0.76 mₑ normal to the bc plane, 51 along c and 280 along b, with a harmonic mean of 2.25. Their density-of-states mass, with all bands and valleys, is 13.1 mₑ. At the edge's own wavevector, the next band lies 0.40 eV lower. Among the states within 0.1 eV of the edge, that vertical distance falls to about 0.08 eV.", "HSE06 puts the conduction bottom at zone-boundary point k = (0.5, 0.5, −0.5), so the electrons' masses may differ from these.", "HSE06 puts the valence top at zone-boundary point k = (0.5, 0.5, −0.5), so the holes' masses may differ from these.", "The gap of these bands, 0.79 eV, is well under HSE06's with spin–orbit coupling, 1.69, so their edges may be other states than the real ones, or have other shapes.", "The conduction band may be cerium's 4f, which r²SCAN misplaces.", "The remaining notes are on the crystal's structure and ground state.", "In our tests on compounds of Rh, Ir, Pd, Pt or Au with oxygen or a halogen, so narrow a gap in r²SCAN+rVV10 was typically 45 to 65% narrower than HSE06's, which may itself be too wide."], "on_the_method": {"known_error": "We have no test on bands as narrow as its electrons', whose masses depend strongly on the functional, and whose real carriers often hop as small polarons."}}, "run_times": {"this_property": ["r²SCAN+rVV10 single point with band energies, 5 runs (8 atoms, 96 k-points): from 14 s (bands at 77 k-points) to 21 s (bands at 265 k-points) on 16 vCPUs (Intel Xeon), summing to 82 s.", "r²SCAN+rVV10 single point with band energies (8 atoms, 96 k-points, bands at 1 k-point): 15 s on 4 vCPUs (Intel Xeon).", "BoltzTraP2, band interpolation and Boltzmann transport (8 atoms, 9 bands, 597 irreducible k-points): 9 s on 4 vCPUs (AMD EPYC).", "Together these used 23 vCPU-minutes."]}}